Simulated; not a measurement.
{"formula": "CdGeIrO6", "space_group": "P-31c", "property": "relaxed structure and formation energy", "method": {"name": "r²SCAN", "program": "dft", "known_error": "On oxides and halides in our tests, it missed measured formation enthalpies by 0.07 eV per atom and volumes by 1% on average. Its competing phases and elements may have used any of our builds. Put on one zero, their energies agreed within 0.13 meV per atom in nine of ten, but about one magnetic run in fifty ended in another state."}, "notes": ["A learned potential took the relaxation's first steps, and DFT finished it. No distortion of lower symmetry was looked for, except any that an order of spins or orbitals brings, so the crystal may be unstable against one.", "The values with spin–orbit coupling rest on a further run, with no atom moved and the spins started along c. All the others leave it out.", "The hull is built from a list of measured and predicted phases of these elements, in the same method. Most of those were relaxed by a learned potential and then loosely by DFT, which in a few left the potential's cell as it was.", "In our tests the cohesive energies of 22 transition metals missed by 0.4 eV per atom on average, and a compound carries its elements' errors in proportion.", "Our list of phases has no other structure of this formula, so none was compared.", "Its gap is called direct or indirect in the zone of the magnetic cell, which is twice as large as the crystal's primitive cell and folds its bands.", "The magnetic orders were compared without spin–orbit coupling, which is strong on Ir, and can change which is lowest.", "r²SCAN can choose the wrong magnetic order, or give one to a crystal that really has none."], "caution": "Some of these results are doubtful; see the notes after them.", "values": {"formation_energy_eV_per_atom": -1.205, "energy_above_hull_meV_per_atom": 41, "cohesive_energy_eV_per_atom": 4.44, "band_gap_eV": 0.51, "gap_is_direct": true, "least_direct_gap_eV": 0.51, "density_g_per_cm3": 7.41, "volume_Å3_per_atom": 11.79, "magnetic_order": "antiferromagnetic", "net_moment_μB_per_formula_unit": 0.0, "formation_energy_with_spin_orbit_eV_per_atom": -1.214, "band_gap_with_spin_orbit_eV": 0.5, "dimensions_of_bonding": 3, "is_polar": false, "nearest_neighbours_Å": {"Ge–O": 1.89, "Ir–O": 1.93, "Cd–O": 2.31}, "neighbours": {"Cd": "6 O at 2.31 Å [CdO₆ octahedron]", "Ge": "6 O at 1.89 Å [GeO₆ octahedron, angles 81 to 94°]", "Ir": "6 O at 1.93 Å [IrO₆ octahedron, angles 80 to 94°]", "O": "1 Ge at 1.89 Å, 1 Ir at 1.93 Å (Ge–O–Ir 100°) and 1 Cd at 2.31 Å"}, "shortest_distances_of_other_pairs_Å": {"Ge–Ir": 2.92, "Cd–Ge": 3.78, "Cd–Ir": 3.78}, "lowest_mixture_of_other_formulas": [{"formula": "Cd2Ir2O7", "space_group": "Fd-3m", "share_of_atoms": 0.611, "formation_energy_eV_per_atom": -1.045, "structure_is_from": "OQMD"}, {"formula": "GeO2", "space_group": "P4_2/mnm", "share_of_atoms": 0.333, "formation_energy_eV_per_atom": -1.818, "structure_is_from": "the Materials Project"}, {"formula": "O2", "space_group": "C2/m", "share_of_atoms": 0.056, "formation_energy_eV_per_atom": -0.028, "structure_is_from": "the Materials Project"}], "energy_above_that_mixture_meV_per_atom": 41}, "structure": {"cell": {"a": 5.058, "c": 9.579}, "sites": [["Cd", "2b", 0, 0, 0], ["Ge", "2c", "1/3", "2/3", 0.25], ["Ir", "2d", "2/3", "1/3", 0.25], ["O", "12i", 0.0047, 0.3704, 0.1419]], "relaxed_in": "r²SCAN", "before_relaxation": {"source": "a calculated one from the Alexandria database", "space_group": "P-31c", "cell": {"a": 5.141, "c": 9.665}, "sites": [["Cd", "2b", 0, 0, 0], ["Ge", "2c", "1/3", "2/3", 0.25], ["Ir", "2d", "2/3", "1/3", 0.25], ["O", "12i", 0.0038, 0.3711, 0.1415]]}}, "notes_on_the_results": {"notes": ["Through its 6 O, Cd shares corners with 6 Ge and 6 Ir. Through its 6 O, Ge shares edges with 3 Ir, and corners with 6 Cd. Through its 6 O, Ir shares edges with 3 Ge, and corners with 6 Cd.", "The formation energy is relative to hcp Cd, diamond Ge, fcc Ir and O₂ molecules.", "The magnetic order is undecided, since the states that were compared may fill their orbitals differently.", "Without a U, the gap in r²SCAN of a compound with moments on an open d shell can be several times too narrow."]}, "run_times": {"relaxation_and_ground_state": ["The learned potential PET-MAD, first guess at the structure, which DFT may not use (18 atoms): 8 s on 4 vCPUs (AMD EPYC).", "r²SCAN single point, 2 runs (18 atoms): 10 s (196 k-points, light settings) and 17 s (48 k-points, spin-polarised) on 4 vCPUs (Intel Xeon).", "r²SCAN single point, 10 runs (spin-polarised): from 4 s (18 atoms, 196 k-points, light settings) to 45 s (36 atoms, 96 k-points, light settings) on 16 vCPUs, summing to 3.5 min.", "r²SCAN relaxation, 2 runs (spin-polarised): 33 s (18 atoms, 256 k-points, 6 steps) and 45 s (36 atoms, 54 k-points, 5 steps) on 16 vCPUs (Intel Xeon).", "r²SCAN single point with band energies, 3 runs (36 atoms, spin-polarised): from 9 s (36 k-points, bands at 13 k-points) to 2.3 min (90 k-points, bands at 121 k-points) on 16 vCPUs, summing to 3.9 min.", "r²SCAN+SOC single point with band energies (36 atoms, 36 k-points, bands at 13 k-points): 1.7 min on 16 vCPUs (Intel Xeon).", "Together these used 2.8 vCPU-hours."]}}